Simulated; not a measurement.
{"formula": "Cu2WTe4", "space_group": "P-42m", "property": "electric field gradients and quadrupole couplings", "method": {"name": "r²SCAN+rVV10", "program": "dft", "known_error": "In our tests on 74 crystals, 83 quadrupole couplings of various elements lay typically 10% from the measured ones, and within 25% four times in five, though small ones can be far off."}, "notes": ["The gradients are for atoms at rest. Vzz is the tensor's principal value of largest size. A coupling is the size of eQVzz/h, for the isotope's tabulated quadrupole moment Q (Stone, IAEA, INDC(NDS)-0833, 2021).", "Spin–orbit coupling is left out, which can move the gradients at and beside W and Te. In our tests it moved some heavy elements' by next to nothing, and Bi's in Bi₂Se₃ by over half.", "We haven't compared a gradient at W with measurement, so the known error doesn't cover it.", "The remaining notes are on the crystal's structure and ground state.", "r²SCAN+rVV10 puts Cu's and Ag's filled d levels too high, so such a compound's gap is typically 0.6 to 1.1 eV too narrow, and can close."], "caution": "Some of these results are doubtful; see the notes after them.", "values": {"sites": {"Cu": {"Vzz_1e21_V_per_m2": 1.7, "asymmetry": 0.93, "Vzz_axis": "along c", "isotope": "63Cu", "quadrupole_coupling_size_MHz": 9.04, "highest_NQR_line_MHz": 5.13}, "W": {"Vzz_1e21_V_per_m2": -0.3, "asymmetry": 0.0}, "Te": {"Vzz_1e21_V_per_m2": 10.5, "asymmetry": 0.83}}}, "structure": {"cell": {"a": 5.734, "c": 6.03}, "sites": [["Cu", "2e", 0.5, 0, 0], ["W", "1a", 0, 0, 0], ["Te", "4n", 0.2499, 0.2499, 0.2611]], "relaxed_in": "r²SCAN+rVV10", "starting_structure": "a guess, made by putting other elements into another crystal's structure, and relaxing or resizing it with learned potentials"}, "ground_state": {"method": "r²SCAN+rVV10", "program": "dft", "energy_above_hull_meV_per_atom": 45, "magnetic_order": "none"}, "notes_on_the_results": {"notes": ["By Löwdin's projections, Cu's d orbitals hold 9.73 electrons, and dxy + dx²−y² − (dxz + dyz)/2 − dz² is 0.00, with z along the axis of Vzz. These counts move charge from anions to cations, so they compare only between sites with like neighbours, and to about 0.03 electron. A positive imbalance makes Vzz more positive, but uneven p orbitals, which aren't counted, often outweigh it.", "Where the asymmetry is near 1, Vzz's sign and axis say little.", "The remaining notes are on the crystal's structure and ground state.", "Another structure of this formula, one built by analogy with a form of Cu₂WSe₄, in space group I-42m, lies 10 meV per atom below the crystal."]}, "run_times": {"this_property": ["r²SCAN+rVV10 single point with electric field gradients (7 atoms, 192 k-points): 20 s on 4 vCPUs (AMD EPYC).", "r²SCAN+rVV10 single point (7 atoms, 192 k-points): 27 s on 4 vCPUs (AMD EPYC).", "Together these used 3.1 vCPU-minutes."]}}